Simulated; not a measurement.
{"formula": "LaFeGe2O7", "space_group": "P2_1/c", "property": "magnetic ground state among collinear orders", "method": {"name": "r²SCAN+U (U = 2.5 eV on Fe)", "program": "dft", "known_error": "On oxides and halides with a U in our tests, it told rightly whether a magnet has a net moment or is an antiferromagnet in 158 of 184, missed measured ordered moments by 0.3 μB on average, and gave an order to 10 of 11 that really have none. Its competing phases and elements may have used one too. Put on one zero, their energies agreed within 0.13 meV per atom in nine of ten, but about one magnetic run in fifty ended in another state."}, "notes": ["The moments are spins alone, and a site's is that within a sphere whose radius is about 0.4 of its atom's shortest bond.", "A label such as O1 counts that element's sites, in the structure's order.", "In our tests on oxides, the gap in r²SCAN with a U missed measured ones by 0.5 eV on average, and was about as often too wide as too narrow."], "caution": "Some of these results are doubtful; see the notes after them.", "structure": {"cell": {"a": 7.335, "b": 6.677, "c": 13.113, "beta": 117.28}, "sites": [["La", "4e", 0.239, 0.1467, 0.4764], ["Fe", "4e", 0.2135, 0.1041, 0.7325], ["Ge", "4e", 0.214, 0.6569, 0.4588], ["Ge", "4e", 0.2961, 0.5914, 0.7187], ["O", "4e", 0.0086, 0.6701, 0.9206], ["O", "4e", 0.1556, 0.6856, 0.1863], ["O", "4e", 0.2055, 0.0455, 0.873], ["O", "4e", 0.2195, 0.1048, 0.2786], ["O", "4e", 0.2504, 0.5061, 0.5784], ["O", "4e", 0.4094, 0.6788, 0.9837], ["O", "4e", 0.4385, 0.1275, 0.6985]], "relaxed_in": "r²SCAN+U (U = 2.5 eV on Fe)", "starting_structure": "a calculated one from the Materials Project"}, "values": {"magnetic_order": "antiferromagnetic", "kind_of_order_is_decided_in_this_method": true, "net_moment_μB_per_formula_unit": 0.0, "site_moments_μB": {"Fe": [3.9, -3.9], "O1": [0.1, -0.1], "O2": [0.08, -0.08], "O3": [0.1, -0.1], "O4": [0.09, -0.09], "O7": [0.13, -0.13]}, "list_of_orders": [{"order": "the ground state's order (spins opposed in half of the Fe–Fe pairs at 4.74 Å, all at 5.60 Å and all at 6.47 Å)", "energy_meV_per_magnetic_atom": -4.8}, {"order": "spins opposed in half of the Fe–Fe pairs at 4.74 Å, none at 5.60 Å and all at 6.47 Å", "energy_meV_per_magnetic_atom": -4.7}, {"order": "spins opposed in half of the Fe–Fe pairs at 4.74 Å, none at 5.60 Å and none at 6.47 Å", "energy_meV_per_magnetic_atom": -4.6}, {"order": "spins opposed in half of the Fe–Fe pairs at 4.74 Å, all at 5.60 Å and none at 6.47 Å", "energy_meV_per_magnetic_atom": -4.5}, {"order": "spins opposed in all of the Fe–Fe pairs at 4.74 Å, all at 5.60 Å and all at 6.47 Å", "energy_meV_per_magnetic_atom": -3.7}, {"order": "parallel spins", "energy_meV_per_magnetic_atom": 0}]}, "ground_state": {"method": "r²SCAN+U", "program": "dft", "energy_above_hull_meV_per_atom": 3}, "notes_on_the_results": {"notes": ["By their coarse meshes of k-points, the list's energies can be several meV off.", "Spins are opposed in half of the Fe–Fe pairs at 4.74 Å and in half at 5.22 Å.", "This is the lowest state found from 14 collinear starts. The list's distances and energies, per Fe, are from rougher runs with fewer k-points, on the structure relaxed from parallel spins. With the full k-points, and relaxed only where that promised a gain, this state lies 4.8 meV per Fe below parallel spins. Relaxing this order promised next to no gain, so its structure is the one to which the parallel start relaxed. The list leaves out further states, from −3.7 up."]}}